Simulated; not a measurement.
{"formula": "CeHTe", "space_group": "P6_3/mmc", "property": "band gap", "method": {"name": "HSE06, without phonons or spin–orbit coupling", "program": "dft", "known_error": "We have no test on such magnets, and in our tests on 44 magnetic insulators of 3d metals HSE06 missed the measured gap by 0.7 eV on average."}, "notes": ["Whether the gap is direct is judged in the zone of the magnetic cell, which is 4 times as large as the crystal's primitive cell and folds its bands.", "Spin–orbit coupling, which is left out, splits a partly filled f shell, and may change this gap markedly.", "The remaining notes are on the crystal's structure and ground state.", "r²SCAN leaves the 4f electron of trivalent Ce at the Fermi level, which can make an insulator a metal. A partly filled 4f shell has several states in r²SCAN, and a calculation can end in one that is up to 0.1 eV per atom above the lowest.", "r²SCAN can choose the wrong magnetic order, or give one to a crystal that really has none."], "caution": "The crystal's structure or ground state is in some doubt; see the notes after the results.", "structure": {"cell": {"a": 4.19, "c": 8.771}, "sites": [["Ce", "2c", "1/3", "2/3", 0.25], ["H", "2d", "1/3", "2/3", 0.75], ["Te", "2a", 0, 0, 0]], "relaxed_in": "r²SCAN", "starting_structure": "a guess, made by putting other elements into another crystal's structure, and relaxing or resizing it with learned potentials"}, "values": {"band_gap_eV": 2.58, "gap_type": "direct", "least_direct_gap_eV": 2.58, "band_gap_with_spin_orbit_eV": null}, "ground_state": {"method": "r²SCAN", "program": "dft", "energy_above_hull_meV_per_atom": 18, "band_gap_eV": 0.7, "band_gap_with_spin_orbit_eV": 0.65, "magnetic_order": "antiferromagnetic", "kind_of_order_is_decided_in_this_method": false}, "notes_on_the_results": {"notes": ["HSE06 with spin–orbit coupling isn't set up here for magnets. The change that the coupling makes in r²SCAN would leave a gap of 2.53 eV, but what it does to this partly filled shell there needn't hold in HSE06.", "The remaining notes are on the crystal's structure and ground state.", "The crystal lies 18 meV per atom above another structure of this formula, one from Alexandria in space group P-6m2.", "The magnetic order is undecided, since the states that were compared may fill their orbitals differently."]}, "run_times": {"this_property": ["HSE06 single point with band energies (24 atoms, 3×3×3 k-mesh, bands at 8 k-points, spin-polarised): 15 min on 32 vCPUs (Intel Xeon)."]}}